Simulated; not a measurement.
{"formula": "Sb2S3", "space_group": "Pnma", "property": "the gap and the moments in a hybrid functional", "method": {"name": "a hybrid functional, starting from the crystal as relaxed in r²SCAN+rVV10", "program": "dft", "settings": {"hybrid": "r2SCANh"}, "run_in": "r²SCANh", "as_run": ["The DFT code calculated the crystal as relaxed in r²SCAN+rVV10, with no atom moved, in r²SCANh, which has 10% exact exchange at every range, with the rest of exchange and correlation from r²SCAN."], "in_general": "Bands and any moments are made self-consistent in the hybrid from the ground state's magnetic order, with atoms held and without spin–orbit coupling. The less a crystal screens, the more exact exchange it needs. In our tests against 125 nonmagnetic solids' measured gaps, HSE06 was mostly nearer where PBE0 gave under 5 eV, which averaged 0.5 too wide. PBE0 was nearer above. Beyond 6.5 eV both fell short. The DFT code gives the levels and the moments, and our own scripts find the band edges among them."}, "notes": ["The DFT code calculated the crystal as relaxed in r²SCAN+rVV10, with no atom moved, in r²SCANh, which has 10% exact exchange at every range, with the rest of exchange and correlation from r²SCAN."], "values": {"band_gap_by_r²SCANh_in_eV": 1.91}, "structure": {"cell": {"a": 11.479, "b": 3.842, "c": 11.214}, "sites": [["Sb", "4c", 0.0289, 0.25, 0.1732], ["Sb", "4c", 0.3526, 0.25, 0.965], ["S", "4c", 0.0496, 0.25, 0.6223], ["S", "4c", 0.2046, 0.25, 0.3091], ["S", "4c", 0.376, 0.25, 0.5608]], "relaxed_in": "r²SCAN+rVV10", "starting_structure": "a measured one from the Crystallography Open Database"}, "notes_on_the_results": {"notes": ["Band gap (r²SCANh): 1.91 eV, indirect, from Γ to the zone-boundary point k = (0, 0, 0.5). At their nearest, the two edges' k-points lie 0.28 Å⁻¹ apart. The least direct gap is 2.04 eV, at Γ. r²SCAN+rVV10's own gap is 1.47 eV, and its least direct gap is 1.60 eV. Here k is in the reciprocal axes of the conventional cell."]}, "run_times": {"this_calculation": ["r²SCANh single point with band energies (20 atoms, 32 k-points, bands at 1 k-point): 2.4 min on 32 vCPUs (Intel Xeon)."]}}